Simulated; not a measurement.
{"formula": "Ag5ZnAl6", "space_group": "C2/m", "property": "electric field gradients and quadrupole couplings", "method": {"name": "r²SCAN", "program": "dft", "known_error": "In our tests on 74 crystals, 83 quadrupole couplings of various elements lay typically 10% from the measured ones, and within 25% four times in five, though small ones can be far off."}, "notes": ["The gradients are for atoms at rest. Vzz is the tensor's principal value of largest size. A coupling is the size of eQVzz/h, for the isotope's tabulated quadrupole moment Q (Stone, IAEA, INDC(NDS)-0833, 2021). A site's number counts its element's sites in the structure's order."], "caution": "Some of these results are doubtful; see the notes after them.", "values": {"sites": {"Ag1": {"Vzz_1e21_V_per_m2": -2.64, "asymmetry": 0.1}, "Ag2": {"Vzz_1e21_V_per_m2": -2.67, "asymmetry": 0.33}, "Ag3": {"Vzz_1e21_V_per_m2": -4.19, "asymmetry": 0.14}, "Zn": {"Vzz_1e21_V_per_m2": -4.34, "asymmetry": 0.19, "isotope": "67Zn", "quadrupole_coupling_size_MHz": 12.8, "highest_NQR_line_MHz": 3.81}, "Al1": {"Vzz_1e21_V_per_m2": -0.93, "asymmetry": 0.38, "Vzz_axis": "at 38° to its shortest bond (to Zn)", "isotope": "27Al", "quadrupole_coupling_size_MHz": 3.3, "highest_NQR_line_MHz": 0.964}, "Al2": {"Vzz_1e21_V_per_m2": -1.06, "asymmetry": 0.24, "Vzz_axis": "at 26° to its shortest bond (to Ag)", "isotope": "27Al", "quadrupole_coupling_size_MHz": 3.74, "highest_NQR_line_MHz": 1.11}}}, "structure": {"cell": {"a": 5.022, "b": 8.83, "c": 8.948, "beta": 100.26}, "sites": [["Ag", "2a", 0, 0, 0], ["Ag", "4g", 0, 0.3325, 0], ["Ag", "4h", 0, 0.166, 0.5], ["Zn", "2d", 0, 0.5, 0.5], ["Al", "4i", 0.2534, 0, 0.749], ["Al", "8j", 0.2495, 0.3343, 0.7488]], "relaxed_in": "r²SCAN", "starting_structure": "a calculated one from the Alexandria database"}, "ground_state": {"method": "r²SCAN", "program": "dft", "energy_above_hull_meV_per_atom": 33, "magnetic_order": "none"}, "notes_on_the_results": {"notes": ["By Löwdin's projections, Al1's p orbital along the axis of Vzz holds 1.00 electrons, and the two across it 0.74 each on average; Al2's p orbital along the axis of Vzz holds 0.99 electrons, and the two across it 0.75 each on average. These counts move charge from anions to cations, so they compare only between sites with like neighbours, and to about 0.03 electron. In our tests such counts followed large changes of a gradient, but not always those of about 10%.", "At Ag1, Ag2, Ag3 and Zn, a coarser mesh of k-points may change the gradient by up to a quarter, or by 0.04 × 10²¹ V/m² where it is small."]}, "run_times": {"this_property": ["r²SCAN single point with electric field gradients, 2 runs (12 atoms): 12 s (480 k-points) and 18 s (1,080 k-points) on 16 vCPUs (AMD EPYC).", "r²SCAN single point (12 atoms, 480 k-points): 29 s on 16 vCPUs (AMD EPYC).", "Together these used 16 vCPU-minutes."]}}